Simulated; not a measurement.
{"formula": "BaCrS2", "space_group": "P4/nmm", "property": "magnetocrystalline anisotropy and orbital moments", "method": {"name": "r²SCAN with spin–orbit coupling, in the projected form, by second variation, summed by tetrahedra", "program": "dft", "known_error": "On 20 ferromagnetic metals in our tests, given their measured structures and orders, it had the measured easy direction for 16 and the anisotropy constant within a factor of two for 10, but another order can reverse its sign. r²SCAN has no unique form for spins that can tilt. On 60 random magnets with small cells, in the DFT code but with smearing, older PAW data and coarser k-meshes, the spin–orbit part in its multicollinear form, which we trust less, differed from the projected form's by a median of 21%, and had the other sign for 6. In the projected form, second variation came within 10% of self-consistent runs for 56 of the 58 of those that had both."}, "notes": ["These values belong to the calculated collinear order, which may well not be the real one, and another order would have others.", "The anisotropy is for 0 K, and includes the dipolar energy. We haven't tested the orbital moments against measurements.", "An element's sites are numbered as they come in the structure.", "The remaining notes are on the crystal's structure and ground state.", "r²SCAN can give a metal moments that are too large, or that the real one lacks, and can choose the wrong order.", "r²SCAN puts the magnetic metals Cr, Fe and Co too low in energy beside many of their compounds, so this crystal's energy above the hull may be too high."], "caution": "The crystal's structure or ground state is in some doubt; see the notes after the results.", "values": {"anisotropy_constant_MJ_per_m3": 0.17, "anisotropy_energy_meV_per_magnetic_atom": 0.1, "easy_axis": "c", "direction_is_clear_of_the_k_point_error": true, "orbital_moments_μB": {"spins along c": {"Cr": -0.021}, "spins along a": {"Cr": -0.011}}}, "structure": {"origin_choice": 2, "cell": {"a": 4.616, "c": 9.154}, "sites": [["Ba", "2c", 0.25, 0.25, 0.3114], ["Cr", "2c", 0.25, 0.25, 0.916], ["S", "2a", 0.75, 0.25, 0], ["S", "2c", 0.25, 0.25, 0.6513]], "relaxed_in": "r²SCAN", "starting_structure": "a calculated one from the Alexandria database"}, "ground_state": {"method": "r²SCAN", "program": "dft", "energy_above_hull_meV_per_atom": 14, "magnetic_order": "antiferromagnetic", "kind_of_order_is_decided_in_this_method": false}, "notes_on_the_results": {"notes": ["In the calculated order, spins are parallel out to 7.46 Å, and opposed in all of the Cr–Cr pairs at 8.29 Å and in all at 9.15 Å. The real crystal's pattern can be another.", "Spin–orbit coupling is added to the collinear state by second variation. In r²SCAN the spin moments within atomic spheres are Cr ±3.31, S1 ±0.05 μB.", "The easy axis is c. Spins at right angles to it, along a, cost 0.104 meV per magnetic atom more, so K = 0.172 MJ/m³, to within about 0.005 from the k-points and how they are summed.", "In meV per magnetic atom, the energy along a less that along c is made of +0.214 from spin–orbit coupling in second variation with smearing, −0.001 from removing the smearing and −0.108 from the dipolar fields between the atoms (without a sample's shape). Half the change in each element's spin–orbit energy is Ba +0.031, Cr +0.186, S −0.003. That splits what two elements cause together equally between them, and would add up to the first part if second order were exact.", "Orbital moments are means over a site's atoms, projected on orthogonalised (Löwdin) atomic orbitals, in second variation, and positive where parallel to the atom's spin.", "The dipolar part is summed over the spin density of the run without spin–orbit coupling. It leaves out each atom's field on itself, taking an atom to be all the points that lie nearest to it. With touching spheres as the atoms, it would be −0.103 meV per magnetic atom, in place of −0.108.", "In its projected form, r²SCAN sees the spin density only along the direction that is being tested, so a tilt of the spins away from that direction has no exchange field.", "The finest k-mesh has 784 points. The directions' energies are summed on it by tetrahedra, which have no smearing but converge more slowly with the k-mesh. The density, the spin and orbital moments and the elements' shares have a Gaussian smearing of 0.1 eV. The PAW data and the cutoff, of 528 eV, are the defaults of the DFT code.", "The remaining notes are on the crystal's structure and ground state.", "The magnetic order is undecided, since the lowest states are too close to rank with confidence.", "The Cr ions lie on a symmetry axis and, by a rough count from the net moment, may have their d level partly filled, and no run started from a Jahn–Teller distortion that alternates from ion to ion. So r²SCAN could have missed a gap that needs such a distortion, or an order of the orbitals or charges.", "The ground state's bands, in r²SCAN, touch or overlap only slightly, and that functional can close a real gap."]}, "run_times": {"this_property": ["r²SCAN single point (16 atoms, 98 k-points, spin-polarised): 25 s on 4 vCPUs (Intel Xeon).", "NumPy and SciPy, dipolar sum over the spin density: 12 s on 4 vCPUs (Intel Xeon).", "r²SCAN single point with force-theorem magnetic anisotropy, continued from the converged state, 2 runs (16 atoms, 98 k-points, spin-polarised): 90 s and 4.2 min (784-point k-mesh for the non-self-consistent bands) on 4 vCPUs (Intel Xeon).", "Together these used 25 vCPU-minutes."]}}